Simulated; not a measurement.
{"formula": "KMoCl5", "space_group": "C2/c", "property": "magnetic ground state among collinear orders", "method": {"name": "r²SCAN+U+rVV10 (U = 2.7 eV on Mo)", "program": "dft", "known_error": "On oxides and halides with a U in our tests, it told rightly whether a magnet has a net moment or is an antiferromagnet in 158 of 184, missed measured ordered moments by 0.3 μB on average, and gave an order to 10 of 11 that really have none. Its competing phases and elements may have used any of our builds. Put on one zero, their energies agreed within 0.13 meV per atom in nine of ten, but about one magnetic run in fifty ended in another state."}, "notes": ["The moments are spins alone, and a site's is that within a sphere whose radius is about 0.4 of its atom's shortest bond. That holds only a third to three quarters of a 4d or 5d ion's spin."], "caution": "Some of these results are doubtful; see the notes after them.", "values": {"magnetic_order": "antiferromagnetic", "kind_of_order_is_decided_in_this_method": true, "net_moment_μB_per_formula_unit": 0.0, "site_moments_μB": {"Mo": [1.41, -1.41]}, "list_of_orders": [{"order": "the ground state's order (spins opposed in all of the Mo–Mo pairs at 4.88 Å, none at 6.93 Å and all at 7.12 Å)", "energy_meV_per_magnetic_atom": -3.8}, {"order": "spins opposed in all of the Mo–Mo pairs at 4.88 Å, all at 6.93 Å and half at 7.12 Å", "energy_meV_per_magnetic_atom": -3.4}, {"order": "spins opposed in all of the Mo–Mo pairs at 4.88 Å, none at 6.93 Å and none at 7.12 Å", "energy_meV_per_magnetic_atom": -3.3}, {"order": "spins opposed in half of the Mo–Mo pairs at 4.88 Å, none at 6.93 Å and none at 7.12 Å", "energy_meV_per_magnetic_atom": -1.0}, {"order": "parallel spins", "energy_meV_per_magnetic_atom": 0}]}, "structure": {"cell": {"a": 12.442, "b": 6.913, "c": 9.752, "beta": 111.83}, "sites": [["K", "4e", 0, 0.4867, 0.25], ["Mo", "4a", 0, 0, 0], ["Cl", "4e", 0, 0.9303, 0.25], ["Cl", "8f", 0.1266, 0.2674, 0.5395], ["Cl", "8f", 0.1573, 0.2124, 0.1029]], "relaxed_in": "r²SCAN+U+rVV10 (U = 2.7 eV on Mo)", "starting_structure": "a calculated one from the Alexandria database"}, "ground_state": {"method": "r²SCAN+U+rVV10", "program": "dft", "energy_above_hull_meV_per_atom": 85}, "notes_on_the_results": {"notes": ["By their coarse meshes of k-points, the list's energies can be several meV off.", "Spins are opposed in all of the Mo–Mo pairs at 4.88 Å and in none at 6.91 Å. The spins form alternating (1 0 −1) layers, 4.5 Å apart. The pairs that Cl bridges at over 140° are Mo–Cl–Mo at 4.88 Å (158°), all opposed.", "This is the lowest state found from 14 collinear starts. The list's distances and energies, per Mo, are from rougher runs with fewer k-points, on the structure relaxed from parallel spins. With the two compared states relaxed and with the full k-points, this state lies 5.3 meV per Mo below parallel spins. The list leaves out further states, from −0.5 up.", "The electrons with a U may settle in several states, and this is the lowest that a search found in this cell.", "The gap in r²SCAN+U+rVV10 may be too narrow, but a U on Mo or W can also open a gap in a crystal that is really a metal."]}}